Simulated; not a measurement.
{"material": "amorphous SiO₂/largely crystalline HfO₂ with an oxide layer of 75% W and 25% Ce", "family": "dipole layers between amorphous silica and largely crystalline hafnia", "design": {"dopant": "W", "codopant": "Ce", "share": 25}, "added_cations_1e14_per_cm2": {"Ce": 1.81, "W": 5.44}, "method": "Learned potentials made this structure. NEP89 quenched the two films, and PET-MAD relaxed them, and then, with every mass set to 25 u, melted the middle of the stack at 5000 K, held it at 3200 K for 4.5 ps, cooled it to 1400 K in 9 ps and then to 100 K, and relaxed it. r²SCAN at 500 eV (PAW, Γ point, dipole correction) then relaxed it for up to 12 steps, towards 0.12 eV/Å. Atoms tagged 0 stayed where the potentials put them, and those tagged 2 moved as one body. The undoped stacks' and crystalline oxides' values were calculated beforehand in the DFT code, with the same PAW files. A threshold shift is the vacuum step of a blank, which is the same stack with a layer of HfO₂, less this stack's.", "check_against_measurements": "This method missed its check: for six elements, differences between mean shifts were 0.32 V off, where 0.25 was allowed and predicting no change gives 0.44. That supports a large change's direction, and not its size. The other quantities are unchecked. No measured shift was compared for Ce. No measured shift was compared for W.", "limits": "There is no silicon channel, gate metal or fixed charge, and the layer was put at the interface by hand. The potentials have no explicit long-range electrostatics. PET-MAD's energies favour large dipoles more than r²SCAN's do, so it probably exaggerates differences between layers. The slab's free faces can set its gap. The melt's height is fixed by an assumed volume for each oxide, which the added thickness mostly repeats.", "note": "This is one small glass. Its step scatters from glass to glass by 0.6 to 1.2 V, depending on the layer, so only the mean of many is a prediction. A state's shares are as the DFT code divides it among the atoms, and another division would give other shares.", "zero_of_the_shifts": "The blank only adds HfO₂ to HfO₂, which should shift nothing, yet its vacuum step lies 0.26 ± 0.05 V from that of the stack with no layer, for an unknown cause. So the zero of these shifts is unsure by about that much, and those from the blank were mostly more negative than the measured ones.", "threshold_shift_of_all_cells_V": {"mean": -0.38, "standard_error": 0.066, "cells": 123, "mean_from_the_stack_with_no_layer": -0.108}, "r2SCAN": {"vacuum_step_hafnia_less_silica_eV": -1.298, "slab_gap_eV": 1.063, "highest_filled_state_shares": {"O": 0.93, "Si": 0.0, "Hf": 0.04, "Ce": 0.02, "W": 0.0}, "lowest_empty_state_shares": {"O": 0.04, "Si": 0.0, "Hf": 0.0, "Ce": 0.96, "W": 0.0}, "threshold_shift_V": -0.532, "largest_force_left_eV_per_angstrom": 0.086, "dopants": {"Ce": {"effective_coordination_number": 6.36, "oxygen_bond_angstrom": 2.342, "share_of_its_oxygens_on_Si": 0.0, "share_of_its_oxygens_on_Hf": 1.0}, "W": {"effective_coordination_number": 4.77, "oxygen_bond_angstrom": 1.847, "share_of_its_oxygens_on_Si": 0.06, "share_of_its_oxygens_on_Hf": 0.84}}, "Si_O_Si_bridges": 46, "oxygens_on_one_Si": 4, "O_O_bonds": 0}, "structure_from_the_learned_potentials": {"cell_angstrom": [10.5, 10.5, 30.0], "elements": "O O Si O O Si O O O O Si Si O Si O O Si Si Si O Si O O O Si Si O O O O Si Si O O O O Si O O O O O Si O Si Si O Si O O O O Si O O O O O O O O Si O Si Si Si O O Si O O O O O Hf O O O O O O Hf Hf Hf Hf O Hf Hf O O O O O O O Hf O Hf O O O O O O Hf O Hf Hf O O Hf O Hf O O O O O Hf Hf Hf O O Hf O O O Hf O O O Hf Hf O O Hf O O O O Hf Hf O O O O Ce O O O O O O O W O O O W Ce W O O O W W O W O O O O O O", "tags": "100111001101111001110010100101000110100000010100001100010110011111110101211221212111122111112222212112211222112221221111111122221112212212112222111111111111111111111111111111", "positions_angstrom": [[8.903, 3.326, 12.146], [4.109, 6.675, 7.175], [1.584, 4.051, 7.698], [9.29, 9.866, 11.831], [7.055, 5.42, 11.079], [1.328, 3.812, 10.825], [2.352, 7.379, 5.422], [8.678, 5.124, 7.315], [3.453, 2.113, 9.649], [8.79, 3.618, 9.42], [1.629, 8.667, 6.143], [7.694, 6.434, 12.155], [0.313, 7.751, 12.533], [1.645, 8.815, 9.341], [6.62, 10.376, 11.867], [1.655, 8.47, 7.769], [7.398, 9.168, 8.231], [3.825, 7.644, 11.283], [8.0, 10.432, 11.041], [2.668, 3.437, 11.671], [3.836, 0.393, 6.0], [2.869, 3.189, 7.23], [0.508, 4.834, 11.842], [0.127, 3.354, 7.534], [9.773, 4.469, 12.894], [7.943, 5.652, 5.951], [7.91, 9.407, 5.131], [0.191, 8.574, 10.012], [6.96, 10.434, 7.311], [2.709, 7.92, 10.153], [5.672, 6.67, 7.595], [6.789, 10.482, 5.69], [5.194, 10.15, 5.45], [2.164, 10.357, 9.441], [0.597, 5.616, 17.8], [5.534, 3.272, 6.357], [9.873, 8.406, 11.415], [0.074, 8.82, 5.655], [6.182, 8.06, 8.291], [6.534, 6.389, 6.264], [7.602, 4.289, 5.079], [2.514, 9.981, 5.748], [3.943, 3.288, 6.001], [4.83, 10.402, 9.861], [9.007, 8.393, 5.857], [5.066, 10.456, 11.469], [3.984, 0.674, 7.606], [2.973, 6.073, 6.169], [8.116, 2.613, 6.982], [3.692, 1.853, 5.246], [0.338, 2.522, 10.623], [1.682, 4.38, 9.336], [9.042, 3.619, 7.83], [3.614, 4.779, 5.347], [7.008, 1.477, 5.046], [4.899, 6.673, 10.58], [8.846, 6.849, 5.304], [10.304, 4.091, 14.35], [1.657, 1.915, 20.828], [8.65, 8.45, 7.456], [5.913, 5.393, 8.563], [3.565, 0.605, 9.124], [8.319, 1.409, 10.536], [9.219, 2.706, 10.69], [3.983, 2.735, 11.039], [5.703, 5.314, 10.2], [8.522, 7.506, 11.282], [5.049, 3.904, 10.675], [7.038, 2.917, 5.816], [7.805, 9.578, 9.693], [1.665, 5.462, 6.92], [4.51, 1.447, 11.925], [0.549, 6.012, 24.948], [1.637, 8.432, 16.91], [1.141, 7.75, 21.124], [8.189, 7.754, 22.939], [5.469, 0.758, 23.134], [7.057, 9.176, 20.834], [8.234, 2.502, 24.893], [5.983, 0.934, 19.158], [0.544, 2.512, 24.953], [0.598, 1.606, 17.267], [2.246, 9.274, 18.699], [5.185, 0.532, 17.4], [3.423, 5.848, 19.778], [0.542, 9.515, 24.954], [6.941, 4.253, 24.52], [10.304, 7.622, 17.418], [9.342, 1.23, 16.63], [10.366, 2.572, 18.892], [4.351, 9.063, 11.952], [1.707, 5.77, 20.792], [8.189, 4.251, 22.935], [8.234, 9.498, 24.899], [5.468, 4.258, 23.13], [1.691, 7.764, 24.525], [0.219, 0.76, 23.137], [10.426, 0.691, 20.517], [2.939, 7.769, 22.938], [9.874, 6.376, 21.285], [2.063, 9.118, 14.215], [8.189, 0.75, 22.941], [5.468, 7.761, 23.132], [4.321, 2.245, 21.299], [1.756, 7.244, 13.702], [0.217, 7.763, 23.138], [4.353, 2.509, 23.42], [6.94, 7.754, 24.523], [6.911, 1.452, 16.757], [3.899, 9.31, 17.408], [1.689, 0.763, 24.528], [8.238, 5.998, 24.894], [9.604, 2.507, 23.422], [6.412, 4.242, 17.191], [5.792, 2.506, 24.948], [2.985, 9.514, 24.898], [1.278, 6.037, 15.18], [9.777, 2.541, 21.364], [6.485, 4.432, 21.174], [7.944, 5.561, 17.437], [8.317, 7.718, 20.607], [1.804, 9.868, 20.852], [9.848, 9.277, 21.326], [6.565, 0.542, 21.024], [2.94, 4.261, 22.934], [2.99, 6.013, 24.889], [2.987, 2.516, 24.896], [9.606, 6.007, 23.421], [4.286, 5.769, 17.816], [7.09, 2.523, 21.067], [9.34, 6.344, 16.137], [9.602, 9.51, 23.425], [6.938, 0.753, 24.525], [2.966, 7.802, 19.859], [5.796, 6.007, 24.944], [4.357, 6.01, 23.416], [4.909, 5.155, 14.636], [0.218, 4.258, 23.136], [5.629, 3.772, 19.455], [4.462, 10.054, 21.303], [1.694, 4.26, 24.523], [4.352, 9.51, 23.423], [5.791, 9.506, 24.951], [2.94, 0.767, 22.941], [3.114, 3.943, 19.024], [7.159, 6.209, 20.919], [0.085, 4.24, 20.312], [1.309, 3.368, 16.491], [4.311, 2.427, 17.034], [8.536, 7.19, 18.583], [8.367, 4.456, 19.281], [9.139, 3.999, 16.78], [0.492, 8.073, 19.276], [0.678, 0.151, 18.665], [3.19, 0.913, 20.817], [7.822, 10.306, 14.478], [4.403, 0.095, 15.278], [8.755, 5.704, 13.117], [4.672, 3.964, 17.926], [7.881, 2.397, 18.634], [3.024, 9.597, 15.701], [6.531, 7.041, 13.178], [9.284, 9.126, 16.574], [1.983, 0.472, 16.256], [0.227, 4.77, 16.142], [5.527, 6.733, 14.753], [6.638, 6.681, 16.127], [7.995, 10.369, 16.164], [4.088, 7.793, 15.084], [8.517, 0.697, 19.806], [4.642, 5.615, 21.261], [3.357, 0.631, 19.016], [6.536, 9.523, 16.868], [3.213, 6.789, 12.506]]}, "structure_after_r2SCAN": {"cell_angstrom": [10.5, 10.5, 30.0], "elements": "O O Si O O Si O O O O Si Si O Si O O Si Si Si O Si O O O Si Si O O O O Si Si O O O O Si O O O O O Si O Si Si O Si O O O O Si O O O O O O O O Si O Si Si Si O O Si O O O O O Hf O O O O O O Hf Hf Hf Hf O Hf Hf O O O O O O O Hf O Hf O O O O O O Hf O Hf Hf O O Hf O Hf O O O O O Hf Hf Hf O O Hf O O O Hf O O O Hf Hf O O Hf O O O O Hf Hf O O O O Ce O O O O O O O W O O O W Ce W O O O W W O W O O O O O O", "tags": "100111001101111001110010100101000110100000010100001100010110011111110101211221212111122111112222212112211222112221221111111122221112212212112222111111111111111111111111111111", "positions_angstrom": [[9.077, 3.284, 12.184], [4.109, 6.675, 7.175], [1.584, 4.051, 7.698], [9.373, 9.859, 11.797], [7.196, 5.41, 11.02], [1.407, 3.82, 10.786], [2.352, 7.379, 5.422], [8.678, 5.124, 7.315], [3.542, 2.143, 9.65], [8.832, 3.611, 9.43], [1.629, 8.667, 6.143], [7.856, 6.408, 12.096], [0.429, 7.888, 12.674], [1.772, 8.816, 9.332], [6.718, 10.408, 11.886], [1.655, 8.47, 7.769], [7.398, 9.168, 8.231], [3.944, 7.672, 11.238], [8.082, 10.429, 11.027], [2.732, 3.455, 11.658], [3.836, 0.393, 6.0], [2.869, 3.189, 7.23], [0.572, 4.873, 11.737], [0.127, 3.354, 7.534], [9.932, 4.488, 12.863], [7.943, 5.652, 5.951], [7.91, 9.407, 5.131], [0.373, 8.552, 10.086], [6.96, 10.434, 7.311], [2.908, 7.912, 10.03], [5.672, 6.67, 7.595], [6.789, 10.482, 5.69], [5.194, 10.15, 5.45], [2.271, 10.357, 9.479], [1.032, 5.69, 17.761], [5.534, 3.272, 6.357], [10.023, 8.419, 11.457], [0.074, 8.82, 5.655], [6.182, 8.06, 8.291], [6.534, 6.389, 6.264], [7.602, 4.289, 5.079], [2.514, 9.981, 5.748], [3.943, 3.288, 6.001], [4.956, 10.471, 9.845], [9.007, 8.393, 5.857], [5.171, 10.494, 11.456], [3.984, 0.674, 7.606], [2.973, 6.073, 6.169], [8.116, 2.613, 6.982], [3.692, 1.853, 5.246], [0.433, 2.519, 10.578], [1.747, 4.398, 9.31], [9.042, 3.619, 7.83], [3.614, 4.779, 5.347], [7.008, 1.477, 5.046], [5.056, 6.684, 10.646], [8.846, 6.849, 5.304], [10.613, 4.237, 14.295], [2.37, 2.025, 20.675], [8.65, 8.45, 7.456], [5.913, 5.393, 8.563], [3.651, 0.631, 9.139], [8.421, 1.402, 10.529], [9.316, 2.7, 10.689], [4.061, 2.758, 11.047], [5.798, 5.316, 10.205], [8.736, 7.452, 11.255], [5.137, 3.923, 10.711], [7.038, 2.917, 5.816], [7.828, 9.565, 9.695], [1.665, 5.462, 6.92], [4.587, 1.467, 11.928], [1.302, 6.175, 24.828], [2.185, 8.599, 16.767], [1.841, 7.91, 21.003], [8.942, 7.916, 22.819], [6.222, 0.921, 23.014], [7.752, 9.357, 20.792], [8.987, 2.664, 24.774], [6.659, 1.048, 19.036], [1.297, 2.675, 24.833], [1.203, 1.749, 17.172], [2.875, 9.411, 18.556], [5.8, 0.649, 17.309], [4.113, 6.006, 19.675], [1.295, 9.678, 24.834], [7.694, 4.416, 24.401], [10.886, 7.742, 17.335], [9.941, 1.366, 16.563], [10.989, 2.781, 18.754], [4.46, 9.09, 11.899], [2.385, 5.925, 20.664], [8.942, 4.414, 22.816], [8.986, 9.661, 24.78], [6.221, 4.421, 23.011], [2.444, 7.926, 24.405], [0.972, 0.923, 23.017], [11.103, 0.857, 20.432], [3.692, 7.932, 22.818], [10.57, 6.534, 21.16], [2.519, 9.363, 14.099], [8.942, 0.913, 22.821], [6.221, 7.924, 23.013], [5.034, 2.355, 21.165], [1.984, 7.502, 13.74], [0.97, 7.926, 23.018], [5.106, 2.671, 23.3], [7.693, 7.916, 24.404], [7.514, 1.578, 16.634], [4.492, 9.448, 17.228], [2.442, 0.926, 24.408], [8.991, 6.16, 24.774], [10.358, 2.67, 23.302], [6.986, 4.355, 17.068], [6.545, 2.669, 24.828], [3.738, 9.677, 24.778], [1.701, 6.201, 15.193], [10.507, 2.735, 21.236], [7.213, 4.612, 20.987], [8.426, 5.774, 17.359], [8.995, 7.904, 20.535], [2.505, 9.99, 20.738], [10.554, 9.439, 21.211], [7.253, 0.719, 20.922], [3.693, 4.424, 22.815], [3.743, 6.176, 24.769], [3.74, 2.679, 24.777], [10.36, 6.17, 23.302], [4.95, 5.926, 17.723], [7.765, 2.681, 20.97], [9.811, 6.494, 16.064], [10.356, 9.673, 23.306], [7.691, 0.916, 24.405], [3.638, 7.949, 19.698], [6.549, 6.169, 24.825], [5.11, 6.172, 23.296], [5.262, 5.207, 14.739], [0.972, 4.42, 23.017], [6.204, 3.876, 19.345], [5.179, 10.184, 21.188], [2.447, 4.423, 24.403], [5.105, 9.673, 23.304], [6.544, 9.669, 24.832], [3.692, 0.93, 22.822], [3.69, 4.126, 18.874], [7.833, 6.431, 20.929], [0.707, 4.468, 20.137], [1.801, 3.519, 16.318], [4.919, 2.524, 16.948], [9.124, 7.352, 18.513], [8.832, 4.628, 19.26], [9.592, 4.145, 16.768], [1.142, 8.211, 19.158], [1.334, 0.319, 18.583], [3.898, 1.026, 20.704], [8.467, 10.496, 14.353], [4.979, 0.208, 15.069], [8.853, 5.661, 13.11], [5.265, 4.089, 17.813], [8.507, 2.551, 18.485], [3.587, 9.767, 15.546], [6.72, 7.078, 13.105], [9.875, 9.257, 16.477], [2.606, 0.665, 16.167], [0.656, 4.88, 16.048], [5.877, 6.792, 14.755], [7.097, 6.837, 16.043], [8.602, 10.51, 16.044], [4.455, 7.896, 14.996], [9.205, 0.887, 19.692], [5.354, 5.773, 21.13], [4.051, 0.72, 18.898], [7.131, 9.654, 16.711], [3.247, 6.865, 12.449]]}, "run_times": ["melt and quench of 2 cells with the learned potential PET-MAD, 64 runs (174 atoms): 2,205 to 5,605 s each on 4 vCPUs (AMD EPYC, Intel Xeon).", "r²SCAN relaxation, 128 runs (174 atoms): 479 to 16,549 s each on 16 vCPUs (AMD EPYC, Intel Xeon).", "HSE06 single point, 4 runs (174 atoms): 662 to 1,140 s each on 16 vCPUs (AMD EPYC, Intel Xeon)."]}